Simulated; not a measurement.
{"formula": "VFeSi", "space_group": "Amm2", "property": "magnetic ground state among collinear orders", "method": {"name": "r²SCAN", "program": "dft", "known_error": "On metals of V to Ni other than oxides and halides in our tests, it told rightly whether a magnet has a net moment or is an antiferromagnet in 82 of 96, made strong magnets' net moments 14% too large on average, and gave moments to 13 of 22 that have no magnetic order. Its competing phases and elements may have used any of our builds. Put on one zero, their energies agreed within 0.13 meV per atom in nine of ten, but about one magnetic run in fifty ended in another state."}, "notes": ["The moments are spins alone, and a site's is that within a sphere whose radius is about 0.4 of its atom's shortest bond.", "A label such as V1 counts that element's sites, in the structure's order.", "r²SCAN puts the magnetic metals Cr, Fe and Co too low in energy beside many of their compounds, so one that has been made can seem unstable, most of all where that element is among its competing phases.", "Plain r²SCAN's moments in the antiferromagnetic metals that we tested were about right where the measured ones are large, but 1 to 2 μB too high where those are about 2 μB or less. Plain r²SCAN also gives moments, small or large, to many metals that have no magnetic order."], "caution": "Some of these results are doubtful; see the notes after them.", "structure": {"cell": {"a": 3.245, "b": 10.84, "c": 6.263}, "sites": [["V", "2a", 0, 0, 0], ["V", "4d", 0, 0.2026, 0.3899], ["Fe", "2b", 0.5, 0, 0.3374], ["Fe", "4e", 0.5, 0.1315, 0.7185], ["Si", "2a", 0, 0, 0.5948], ["Si", "4e", 0.5, 0.165, 0.0912]], "relaxed_in": "r²SCAN", "starting_structure": "a calculated one from the Alexandria database"}, "values": {"magnetic_order": "antiferromagnetic", "kind_of_order_is_decided_in_this_method": true, "net_moment_μB_per_formula_unit": 0.0, "site_moments_μB": {"V1": [0.35, -0.35], "V2": [0.18, -0.18], "Fe1": [2.0, -2.0], "Fe2": [2.1, -2.1], "Si1": [0.06, -0.06]}, "list_of_orders": [{"order": "the ground state's order (spins opposed in none of the Fe1–Fe2 pairs at 2.78 Å, none of the Fe1–Fe1 pairs at 3.24 Å and all of the Fe2–Fe2 pairs at 4.05 Å)", "energy_meV_per_magnetic_atom": -88}, {"order": "spins opposed in all of the Fe1–Fe2 pairs at 2.78 Å, none of the Fe1–Fe1 pairs at 3.24 Å and none of the Fe2–Fe2 pairs at 4.05 Å", "energy_meV_per_magnetic_atom": -55}, {"order": "spins opposed in half of the Fe1–Fe2 pairs at 2.78 Å, all of the Fe1–Fe1 pairs at 3.24 Å and none of the Fe2–Fe2 pairs at 4.05 Å", "energy_meV_per_magnetic_atom": -13.2}, {"order": "parallel spins (1.6 μB on Fe)", "energy_meV_per_magnetic_atom": 0}]}, "ground_state": {"method": "r²SCAN", "program": "dft", "energy_above_hull_meV_per_atom": 16}, "notes_on_the_results": {"notes": ["By their coarse meshes of k-points, the list's energies can be several meV off.", "The crystal's structure is within 0.1 Å of space group P-62m.", "The crystal's relaxation began in space group Ima2 with 18 atoms in the primitive cell, and ended within 0.03 Å of the higher symmetry of space group Amm2.", "Learned potentials relaxed some other structures of this formula and put them higher, and DFT didn't calculate them, so one may still be lower.", "Spins are parallel out to 3.24 Å, and opposed in all of the Fe2–Fe2 pairs at 4.05 Å and in all of the Fe1–Fe2 pairs at 4.06 Å. The spins form (010) layers 1.4 to 2.6 Å apart, three up and three down.", "This is the lowest state found from 32 collinear starts. The list's distances and energies, per Fe, are from rougher runs with fewer k-points, on one structure close to the final one. With the two compared states relaxed and with the full k-points, this state lies 77 meV per Fe below the state whose large Fe spins are parallel. The list leaves out further states, from +3.4 up."]}}